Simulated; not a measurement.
{"formula": "Cs2LiCr(CN)6", "space_group": "P2_1/c", "property": "altermagnetism and spin splitting", "method": {"name": "r²SCAN", "program": "dft", "known_error": "Its classing of a given order agreed with a second analysis for all 137 antiferromagnets in our tests, and r²SCAN overstated the largest splitting by 40% in the one metal that we set against photoemission (Yang et al., arXiv:2405.12575)."}, "notes": ["These values belong to the calculated collinear order, which may well not be the real one, and another order would have others.", "The splittings leave out spin–orbit coupling, and are between each band and the same band of the other spin at its k-point. A mean splitting is over a mesh of 251 k-points that is skewed to keep off the planes where symmetry allows no splitting. Bands are paired in order of energy, which understates a splitting where they cross.", "The remaining notes are on the crystal's structure and ground state.", "r²SCAN can choose the wrong magnetic order, or give one to a crystal that really has none."], "caution": "The crystal's structure or ground state is in some doubt; see the notes after the results.", "structure": {"cell": {"a": 7.512, "b": 7.617, "c": 13.043, "beta": 124.81}, "sites": [["Cs", "4e", 0.2409, 0.0335, 0.7497], ["Li", "2a", 0, 0, 0], ["Cr", "2d", 0.5, 0, 0.5], ["C", "4e", 0.2707, 0.1652, 0.4839], ["C", "4e", 0.344, 0.0033, 0.3104], ["C", "4e", 0.3169, 0.7116, -0.0176], ["N", "4e", 0.1412, 0.2402, 0.9751], ["N", "4e", 0.2534, 0.007, 0.2025], ["N", "4e", 0.2111, 0.6686, 0.4712]], "relaxed_in": "r²SCAN", "starting_structure": "a measured one from the Crystallography Open Database"}, "values": {"is_altermagnet": true, "largest_spin_moment_within_a_sphere_μB": 2.24, "wave_type": "d", "mean_splitting_in_the_top_1_eV_of_filled_states_eV": 0.001, "mean_splitting_in_the_bottom_1_eV_of_empty_states_eV": 0.0, "largest_splitting_in_those_filled_states_eV": 0.005, "is_clearly_below_other_sorts_of_order": false, "best_other_order_less_best_altermagnet_meV_per_magnetic_atom": 0.2}, "ground_state": {"method": "r²SCAN", "program": "dft", "energy_above_hull_meV_per_atom": 160, "magnetic_order": "antiferromagnetic"}, "notes_on_the_results": {"notes": ["In the calculated order, spins are parallel out to 7.51 Å, and opposed in all of the Cr–Cr pairs at 7.55 Å and in all at 7.58 Å. The real crystal's pattern can be another.", "It is an altermagnet, of d-wave type. No translation or inversion takes one spin's atoms to the other's, but a twofold screw rotation does. So the two spins' bands are split, with a sign that changes across two surfaces through Γ. Of the orders that were searched, the best that isn't an altermagnet lies within 0.5 meV per Cr of it, which is too close to rank. That compares the best order of each sort on the structure and k-points of the search's rougher runs, and so leaves out what each gains by relaxing. The two oppose about the same shares of the near pairs of spins, so a list of orders by those shares may show them as one. An order that alternates from cell to cell is no altermagnet. For each of the 7 distinct ways to double the cell, the one that is most like this order was also run, with no atom moved from this order's own relaxed structure. The lowest of those, which alternates across the (1 1 −1) planes, lies within 0.5 meV per Cr of it, which is too close to rank. The energy that is given for the best other order counts the lowest of the doubled cells too.", "The remaining notes are on the crystal's structure and ground state.", "The spins lie 7.5 Å or more apart and hardly couple, so they would be paramagnetic at all but the lowest temperatures.", "Without a U, the gap in r²SCAN of a compound with moments on an open d shell can be several times too narrow."]}, "run_times": {"this_property": ["r²SCAN single point with band energies (32 atoms, 72 k-points, bands at 125 k-points, spin-polarised): 34 s on 16 vCPUs (AMD EPYC).", "r²SCAN single point, 8 runs (spin-polarised): from 16 s to 57 s (both of those: 64 atoms, 16 k-points) on 16 vCPUs, summing to 5.7 min.", "Together these used 1.7 vCPU-hours."]}}